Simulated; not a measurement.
{"material": "perovskite SrTiO₃ with 1 Ba for Sr in 4 formula units, as a (111) film at +2% biaxial strain", "wanted": "its permittivity, soft modes and gap, as a capacitor's dielectric", "series": ["perovskite SrTiO₃ with 1 Ba for Sr in 4 formula units, as a (hkl) film at +2% biaxial strain: the film's plane changes", "perovskite SrTiO₃ with n times 1 Ba for Sr, with its cations in a quasi-random order, as a (111) film at +2% biaxial strain: the share changes", "perovskite SrTiO₃ with 1 Ba for Sr in 4 formula units, as a (111) film under biaxial strain: the strain changes", "perovskite SrTiO₃ with n times 1 Ba for Sr, in the lowest arrangement found, as a (111) film at +2% biaxial strain: the share changes"], "method": "Plane-wave PAW DFT in VASP 6.6.1 (a patched build, r10), at 0 K and without spin, in a neutral periodic cell, Sr₃BaTi₄O₁₂. It has a cutoff of 600 eV, mostly the GW potentials, a correction for Pulay stress, and 16 k-points, moved a quarter of a step off Γ. The learned potential PET-MAD searched for distortions from 33 shaken starts, and PBEsol relaxed its lowest 3 minima and went on from the lowest. Each functional relaxed the atoms and the lattice itself, and went on downhill wherever a vibration at Γ was unstable, alone or with a strain, whose stiffness was taken from the learned potential. So only distortions with this cell's period were tried. The film is a bulk cell with no surfaces, which can stretch and shear out of its plane. Its strain is counted from the stress-free cell's lattice in the same functional, made cubic at its own volume, and is positive in tension. Force constants are by central differences: along all 57 directions in PBEsol, and along the soft and polar ones (13 in r²SCAN+rVV10 and 12 in the LDA) in the others, with PBEsol's between the rest. Optical permittivities and Born charges are by perturbation theory, which VASP doesn't have for meta-GGAs. So each permittivity that is labelled r²SCAN+rVV10 has that functional's structure and forces, but PBEsol's optical part and Born charges on that structure. For fields of 1 MV/cm, the atoms are relaxed at fixed strain under the field's forces on their zero-field Born charges, with the symmetry that the field leaves. Gaps are on a finer mesh through Γ. A hybrid's is for the r²SCAN+rVV10 structure, as PBEsol's gap there plus the hybrid's change from it on a coarse mesh. The dielectric-dependent hybrid is PBE0 with its share of exact exchange set to 1 over PBEsol's mean optical permittivity there.", "definitions": "Permittivities are relative and at fixed strain, for one domain with classical ions at 0 K, and have no part from moving walls, hopping defects or carriers. a, b and c are the conventional axes of the ideal perovskite structure, as this cell deforms them. Where it shears them, values along a, b and c are along the three perpendicular directions that lie nearest to them. A mean is a third of the trace. A numerical range is for every force constant being 0.1 eV/Å² stiffer or softer, and a permittivity is given as over a value where a direction that carries a dipole is too flat to resolve. The permittivity between two fields is the change in electric displacement over the change in field, each applied to the relaxed cell. An axis's soft mode is the lowest transverse vibration that gives at least a tenth of the ions' permittivity along it, or else the one that gives most. Where several give about a tenth, a slight change in the forces can change which that is. Even with no strain, a film's plane can split equal vibrations, and so their share. A negative frequency is an imaginary one. A polar distortion is one that allows a polarisation which the ions on their ideal sites wouldn't, and may be only a dopant's off-centring. Shifts are from the nearest ideal sites, less the anions' mean shift. Their polarisation has no part from the electrons, and includes that of the atoms that move around a dopant or vacancy, which isn't ferroelectricity. Space groups hold within 0.012 Å, and coordinations are Hoppe's effective ones. A cell's framework is the bonds of the cations on Ti's sites, up to 1.3 times each one's mean length. The cell counts as its phase while it keeps most of the ideal framework's bonds, gains few others, and keeps roughly its shape, so it may be tilted, distorted, or rebuilt around a dopant.", "known_errors": ["Against measurements, where the first method is judged by marks that were set beforehand. In these checks alone, a cell with any polar distortion counts as having a 1/ε of 0, since none of the measured crystals is ferroelectric.", "1/ε of titanates and KTaO₃ at room temperature, in r²SCAN+rVV10, PBEsol and the LDA: 5 values are off by a mean 46%, 61% and 32%, or with signs −43%, −61% and −12% (mark 20%). That misses. Scored again afterwards, with each polar cell's own permittivity: 5 values are off by a mean 36%, 42% and 32%, or with signs −33%, −41% and −12%.", "1/ε of rutile, titanates and BaZrO₃ under 50 K, in r²SCAN+rVV10, PBEsol and the LDA: 6 values are off by a mean 32%, 49% and 31%, or with signs −27%, −49% and −2.7% (mark 20%). That misses.", "1/ε between undoped oxides or their axes, in r²SCAN+rVV10, PBEsol and the LDA: 20 changes are off by 23%, 24% and 26% of their mean size (mark 50%); the sign is right in 20, 20 and 20 of 20 (mark 80%). That passes. Scored again afterwards, with each polar cell's own permittivity: 20 changes are off by 24%, 26% and 26% of their mean size; the sign is right in 20, 19 and 20 of 20.", "1/ε with doping or alloying, in rutile, perovskites and MgO, where Al in rutile has only a sign, in r²SCAN+rVV10, PBEsol and the LDA: 7 changes are off by 132%, 122% and 136% of their mean size (mark 50%); the sign is right in 8, 5 and 7 of 10 (mark 80%). That misses. Scored again afterwards, with each polar cell's own permittivity: 7 changes are off by 62%, 72% and 63% of their mean size; the sign is right in 8, 6 and 7 of 10.", "Whether a crystal, alloy or strained film is ferroelectric when cold, in r²SCAN+rVV10, PBEsol and the LDA: it's right in 17, 15 and 17 of 19 (mark 80%). That passes.", "Anatase's soft mode under strain, with no measurement on strained rutile, in r²SCAN+rVV10, PBEsol and the LDA: 3 changes are off by 113%, 121% and 62% of their mean size (mark 50%); the sign is right in 3, 3 and 3 of 3 (mark 100%). That misses.", "SrTiO₃'s permittivity between ±1 MV/cm at room temperature, from a fit that is probably extrapolated, and which of two directions in rutile a field lowers more, in r²SCAN+rVV10, PBEsol and the LDA: 1 value is off by 39%, 54% and 17%, or with signs 39%, 54% and 17% (mark 30%); the sign is right in 1, 1 and 1 of 1 (mark 100%). That misses.", "Undoped oxides' soft modes at room temperature, in r²SCAN+rVV10, PBEsol and the LDA: 11 values are off by a mean 17%, 27% and 15%, or with signs −14%, −27% and −9% (mark 15%). That misses.", "Lattice constants from rutile to RuO₂, IrO₂ and SnO₂, in r²SCAN+rVV10, PBEsol and the LDA: 6 changes are off by 10%, 17% and 16% of their mean size (mark 20%); the sign is right in 6, 6 and 6 of 6 (mark 100%). That passes.", "Undoped oxides' lattice constants at room temperature, in r²SCAN+rVV10, PBEsol and the LDA: 12 values are off by a mean 0.2%, 0.3% and 1.2%, or with signs −0.2%, −0.3% and −1.2% (mark 0.5%). That passes.", "Undoped oxides' optical permittivity, which for the first method is PBEsol's on its structure, in r²SCAN+rVV10, PBEsol and the LDA: 7 values are off by a mean 15%, 16% and 15%, or with signs 15%, 16% and 15% (mark 10%). That misses.", "Undoped oxides' gaps, mostly optical ones, in HSE06, the dielectric-dependent hybrid, r²SCAN+rVV10, PBEsol and the LDA: 18 values are off by a mean 8%, 6%, 29%, 42% and 40%, or with signs −2.6%, 3.0%, −29%, −42% and −40% (mark 10%); 11 changes are off by 38%, 20%, 38%, 48% and 43% of their mean size (mark 50%); the sign is right in 10, 11, 10, 9 and 10 of 11 (mark 80%). That passes.", "Undoped SrTiO₃ is slightly ferroelectric here in r²SCAN+rVV10 and PBEsol, but not in the LDA, so a change that undoes this can raise its permittivity. The real crystal isn't polar even when cold, because of its ions' quantum motion, which is left out here.", "A ferroelectric cell's permittivity is that of one frozen domain. So a dopant or strain that makes it more polar can lower it here, and yet raise it at room temperature, by bringing the Curie point nearer. No such permittivity has a check against measurements.", "A finer k-mesh moved a soft mode's force constant by up to 0.1 eV/Å² in rutile, anatase and SrTiO₃, which is about 3% of a permittivity of 100, and 30% of one of 1,000. Equivalent axes can differ by as much. Four cases were repeated whole on finer meshes, which moved their gaps by under 1%.", "In the first 63 repeats in Quantum ESPRESSO, with other potentials, PBEsol's 1/ε differed by a median 3%. Soft crystals differed more: KTaO₃'s permittivity was about 330 here and 2,500 there, and BaO's 109 and 75.", "A doped cell is one arrangement, and not an average over them. So the arrangement, and the cell's shape, can decide the sign of a change, and of a trend with the share.", "The learned potential slightly favours polar forms. Of the first 135 cells that were searched again from another seed, two ended lower, by 1 and 4 meV per formula unit. "], "doubts": ["Some of these results are doubtful; see the notes after them."], "static_permittivity_normal_to_the_film": {"r²SCAN+rVV10": 68.6, "PBEsol": 70.2, "LDA": 96.6}, "static_permittivity_along_a_b_c": {"r²SCAN+rVV10": [87.9, 87.9, 61.3], "PBEsol": [91.9, 91.9, 63.5], "LDA": [153, 153, 82.2]}, "mean_static_permittivity": {"r²SCAN+rVV10": 79.0, "PBEsol": 82.4, "LDA": 130}, "principal_static_permittivities": {"r²SCAN+rVV10": [43.7, 71.1, 122], "PBEsol": [44.8, 73.2, 129], "LDA": [67.2, 97.4, 224]}, "optical_permittivity_along_a_b_c": {"PBEsol on the r²SCAN+rVV10 structure": [5.85, 5.85, 5.82], "PBEsol": [5.83, 5.83, 5.8], "LDA": [6.06, 6.06, 6.0]}, "normal to the film": {"static_permittivity's_numerical_range": {"r²SCAN+rVV10": [66.7, 70.6], "PBEsol": [68.0, 72.6], "LDA": [92.9, 101]}, "permittivity_between_fields_of_±1_MV_per_cm": {"r²SCAN+rVV10": 71.3, "PBEsol": 72.7, "LDA": 267}, "polarisation_gained_in_each_field_uC_per_cm2": {"r²SCAN+rVV10": [6.42, 6.03], "PBEsol": [6.53, 6.18], "LDA": [38.4, 8.63]}, "energy_stored_in_each_field_J_per_cm3": {"r²SCAN+rVV10": [3.31, 3.03], "PBEsol": [3.35, 3.11], "LDA": [17.84, 4.44]}}, "soft_mode_along_a_b_c_per_cm": {"r²SCAN+rVV10": [95, 95, 147], "PBEsol": [84, 84, 116], "LDA": [80, 80, 118]}, "its_share_of_the_ions'_permittivity": {"r²SCAN+rVV10": [0.16, 0.16, 0.17], "PBEsol": [0.21, 0.21, 0.15], "LDA": [0.46, 0.46, 0.15]}, "the_cell's_lowest_and_highest_optical_vibration_per_cm": {"PBEsol": [30, 793]}, "gap_eV": {"r²SCAN+rVV10": 2.57, "PBEsol": 2.19, "LDA": 2.0, "HSE06": 3.68, "dielectric-dependent hybrid": 3.71}, "dielectric-dependent_hybrid's_share_of_exact_exchange": 0.171, "space_group": {"r²SCAN+rVV10": "Pm, with a polar distortion", "PBEsol": "Pm, with a polar distortion", "LDA": "Pm, with a polar distortion"}, "a_b_c_A": {"r²SCAN+rVV10": [3.969, 3.969, 3.962], "PBEsol": [3.961, 3.961, 3.954], "LDA": [3.919, 3.919, 3.918]}, "angles_deg": {"r²SCAN+rVV10": [91.1, 91.1, 91.0], "PBEsol": [91.1, 91.1, 91.0], "LDA": [91.1, 91.1, 91.1]}, "volume_per_formula_unit_A3": {"r²SCAN+rVV10": 62.36, "PBEsol": 62.01, "LDA": 60.12}, "mean_polar_shift_of_Ti_along_a_b_c_A": {"r²SCAN+rVV10": [-0.093, -0.093, 0.104], "PBEsol": [-0.096, -0.096, 0.108], "LDA": [-0.072, -0.072, 0.089]}, "polarisation_of_the_ions'_shifts_by_formal_charges_uC_per_cm2": {"r²SCAN+rVV10": 24.0, "PBEsol": 25.7, "LDA": 20.8}, "mean_angle_at_the_anions_that_join_octahedra_deg": {"r²SCAN+rVV10": 172.4, "PBEsol": 171.9, "LDA": 173.5}, "as_a_film": {"normal_along_a_b_c": [0.58, 0.58, 0.58], "mean_stress_in_the_plane_GPa": {"r²SCAN+rVV10": 6.1, "PBEsol": 5.7, "LDA": 6.5}, "energy_over_the_stress-free_cell_meV_per_formula_unit": {"r²SCAN+rVV10": 47.9, "PBEsol": 44.5, "LDA": 50.2}}, "what_explains_them_in_r²SCAN+rVV10": {"by_element": {"Ba": {"mean_bond_A": 2.823, "shortest_bond_A": 2.728, "coordination": 11.9, "largest_shift_A": 0.1, "mean_PBEsol_born_charge_along_a_b_c_e": [2.75, 2.75, 2.74]}, "Sr": {"mean_bond_A": 2.783, "shortest_bond_A": 2.666, "coordination": 11.6, "largest_shift_A": 0.15, "mean_PBEsol_born_charge_along_a_b_c_e": [2.58, 2.58, 2.58]}, "Ti": {"mean_bond_A": 1.951, "shortest_bond_A": 1.858, "coordination": 5.4, "largest_shift_A": 0.18, "mean_PBEsol_born_charge_along_a_b_c_e": [6.4, 6.4, 6.37]}, "O": {"largest_shift_A": 0.04, "mean_PBEsol_born_charge_along_a_b_c_e": [-3.01, -3.01, -3.0]}}, "framework's_bonds": {"ideal": 24, "lost": 0, "new": 0}, "valence_edge": {"over_the_mean_potential_at_the_oxygen_cores_eV": 122.18, "elements'_shares": {"O": 0.99}}, "conduction_edge": {"over_the_mean_potential_at_the_oxygen_cores_eV": 124.75, "elements'_shares": {"Ti": 0.89, "O": 0.08}}}, "changes": {"from": "perovskite SrTiO₃ with 1 Ba for Sr in 4 formula units, as a (111) film at 0% biaxial strain", "1000 over the static permittivity normal to the film": {"r²SCAN+rVV10": 10.4, "PBEsol": 9.3, "LDA": 8.4, "methods_agree_on_the_sign": "yes"}, "1000 over the mean static permittivity": {"r²SCAN+rVV10": 7.7, "PBEsol": 6.4, "LDA": 5.4, "methods_agree_on_the_sign": "yes"}, "the permittivity between fields of ±1 MV/cm normal to the film": {"r²SCAN+rVV10": -276.7, "PBEsol": -300.3, "LDA": -37.0, "methods_agree_on_the_sign": "yes"}, "the gap, in eV": {"r²SCAN+rVV10": 0.17, "PBEsol": 0.17, "LDA": 0.1, "HSE06": 0.17, "dielectric-dependent hybrid": 0.26, "methods_agree_on_the_sign": "yes"}}, "r²SCAN+rVV10_structure": {"cell_A": [[3.934, 3.934, -0.083], [4.003, -4.003, 0.0], [0.069, 0.069, -7.923]], "fractional_positions": {"Ba": "0.9949 0.0000 0.4970", "Sr": "0.9893 0.0000 0.9940; 0.4883 0.5000 0.4919; 0.4891 0.5000 0.9939", "Ti": "0.9834 0.5000 0.7448; 0.9853 0.5000 0.2390; 0.4841 0.0000 0.7445; 0.4864 0.0000 0.2388", "O": "0.0082 0.5000 0.5064; 0.0098 0.5000 0.0044; 0.2593 0.2490 0.7581; 0.5045 0.0000 0.5062; 0.2612 0.2508 0.2499; 0.5089 0.0000 0.0043; 0.2593 0.7510 0.7581; 0.2612 0.7492 0.2499; 0.7567 0.2535 0.7595; 0.7567 0.7465 0.7595; 0.7566 0.2536 0.2499; 0.7566 0.7464 0.2499"}}, "notes_on_the_results": {"doubts": ["The dopants have one of several orientations to the film, the same at every strain. In the stress-free cell, PBEsol's permittivity is 132 normal to this plane, and 132 to 272 over the planes that are equivalent without dopants or distortions.", "In the LDA a field of 1 MV/cm seems to switch the cell to another polarisation or form, which may even lie slightly lower, so the permittivity between the fields includes that jump, and may not be reversible.", "In r²SCAN+rVV10, PBEsol and the LDA the cell is polar, so its permittivity may be a frozen ferroelectric's, and far from that at room temperature.", "In the LDA a vibration is so flat that the space group, and the directions of any tilts or polarisation, aren't settled."]}, "run_times": ["a search with the learned potential PET-MAD, 2 runs (20 atoms): 78 to 104 s each on 16 vCPUs (AMD EPYC, Intel Xeon).", "PBEsol relaxation in VASP, 6 runs (20 atoms): 166 to 595 s each on 16 vCPUs (AMD EPYC).", "PBEsol forces on displaced atoms in VASP, 8 runs (20 atoms): 679 to 1,272 s each on 16 vCPUs (AMD EPYC, Intel Xeon).", "r²SCAN+rVV10 relaxation in VASP, 2 runs (20 atoms): 854 to 1,082 s each on 16 vCPUs (AMD EPYC, Intel Xeon).", "PBEsol permittivity and Born charges by perturbation theory in VASP, 3 runs (20 atoms): 569 to 1,253 s each on 16 vCPUs (Intel Xeon).", "r²SCAN+rVV10 forces on displaced atoms in VASP, 9 runs (20 atoms): 568 to 871 s each on 16 vCPUs (AMD EPYC, Intel Xeon).", "r²SCAN+rVV10 relaxation under constant forces in VASP, 2 runs (20 atoms): 1,046 to 1,378 s each on 16 vCPUs (AMD EPYC).", "r²SCAN+rVV10 levels on a fine mesh in VASP (20 atoms): 443 s on 16 vCPUs (Intel Xeon).", "PBEsol relaxation under constant forces in VASP, 2 runs (20 atoms): 162 to 319 s each on 16 vCPUs (AMD EPYC, Intel Xeon).", "PBEsol levels on a fine mesh in VASP, 3 runs (20 atoms): 159 to 202 s each on 16 vCPUs (AMD EPYC, Intel Xeon).", "LDA relaxation in VASP, 2 runs (20 atoms): 263 to 547 s each on 16 vCPUs (AMD EPYC).", "LDA forces on displaced atoms in VASP, 2 runs (20 atoms): 447 to 818 s each on 16 vCPUs (AMD EPYC, Intel Xeon).", "LDA permittivity and Born charges by perturbation theory in VASP (20 atoms): 871 s on 16 vCPUs (AMD EPYC).", "LDA relaxation under constant forces in VASP, 2 runs (20 atoms): 256 to 1,112 s each on 16 vCPUs (AMD EPYC, Intel Xeon).", "LDA levels on a fine mesh in VASP (20 atoms): 151 s on 16 vCPUs (Intel Xeon).", "HSE06 single point in VASP, 2 runs (20 atoms): 311 to 506 s each on 32 vCPUs (AMD EPYC, Intel Xeon).", "dielectric-dependent hybrid single point in VASP (20 atoms): 301 s on 32 vCPUs (Intel Xeon)."]}